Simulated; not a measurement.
{"formula": "CaF2", "space_group": "Fm-3m", "property": "relaxed structure and ground state", "method": {"name": "BEEF-vdW", "program": "VASP 6.6.1", "in_general": "The crystal is relaxed with density functional theory in VASP, a plane-wave PAW code, using BEEF-vdW, a nonlocal van der Waals functional that was trained on molecules, solids and surfaces, with spin. DFT starts from a learned potential's guess (PET-MAD or PET-OMat) where that lies near the starting structure, and from the starting structure too where the guess goes far. A few collinear magnetic orders are tried wherever a moment survives, and the relaxation keeps the starting symmetry unless such an order lowers it. All this is at 0 K, for perfectly ordered crystals, without zero-point energy, spin–orbit coupling or a Hubbard U. VASP gives the energies, forces and stresses, and our own optimiser moves the atoms and the cell, with the stress corrected for the finite cutoff."}, "structure": {"cell": {"a": 5.562}, "sites": [["Ca", "4a", 0, 0, 0], ["F", "8c", 0.25, 0.25, 0.25]], "relaxed_in": "BEEF-vdW", "starting_structure": "a measured one from the Crystallography Open Database", "before_relaxation": {"space_group": "Fm-3m", "cell": {"a": 5.463}, "sites": [["Ca", "4a", 0, 0, 0], ["F", "8c", 0.25, 0.25, 0.25]]}}, "values": {"volume_Å3_per_atom": 14.34, "density_g_per_cm3": 3.01, "formation_energy_eV_per_atom": -4.085, "band_gap_eV": 7.31, "least_direct_gap_eV": 7.55, "magnetic_order": "none"}, "measured": ["Measured at 298 K: a = 5.463 Å (Schreyer et al., Journal of Applied Crystallography, 2014; COD 2300449). The relaxed volume is 5.5% larger."], "notes_on_the_results": {"notes": ["Relaxed CaF₂: space group Fm-3m, 3 atoms in the primitive cell, 14.34 Å³ per atom, 3.01 g/cm³", "Neighbours: Ca has 8 F at 2.41 Å [CaF₈ cube]. F has 4 Ca at 2.41 Å. The shortest Ca–Ca distance is 3.93 Å.", "Formation energy: −4.085 eV per atom, from fcc Ca (space group Fm-3m) and F₂ molecules.", "Magnetism: no moments survive from a start with parallel spins.", "Band gap (BEEF-vdW): 7.31 eV, indirect, from X to Γ. The least direct gap is 7.55 eV, at Γ."]}, "run_times": {"this_calculation": ["VASP, BEEF-vdW single point, 2 runs (3 atoms): 10 s (432 k-points) and 14 s (5×5×5 k-mesh, spin-polarised, light settings) on 16 vCPUs.", "The learned potential PET-OMat, finite-difference Hessian to precondition DFT's relaxation (3 atoms): 10 s on 4 vCPUs (AMD EPYC).", "VASP, BEEF-vdW relaxation (3 atoms, 5×5×5 k-mesh, 3 steps): 24 s on 16 vCPUs (AMD EPYC).", "VASP, BEEF-vdW single point with band energies (3 atoms, 6×6×6 k-mesh, bands at 80 k-points): 18 s on 16 vCPUs (AMD EPYC).", "Together these used 18 vCPU-minutes."]}}